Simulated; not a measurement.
{"material": "amorphous SiO₂/largely crystalline HfO₂ with an oxide layer of 50% Al and 50% Ta, at 10.9×10¹⁴ cations/cm²", "family": "thinner and thicker dipole layers between amorphous silica and largely crystalline hafnia", "design": {"dopant": "Ta", "codopant": "Al", "share": 50, "cations": 12}, "added_cations_1e14_per_cm2": {"Al": 5.44, "Ta": 5.44}, "method": "Learned potentials made this structure. NEP89 quenched the two films, and PET-MAD relaxed them, and then, with every mass set to 25 u, melted the middle of the stack at 5000 K, held it at 3200 K for 4.5 ps, cooled it to 1400 K in 9 ps and then to 100 K, and relaxed it. r²SCAN at 500 eV (PAW, Γ point, dipole correction) then relaxed it for up to 12 steps, towards 0.12 eV/Å. Atoms tagged 0 stayed where the potentials put them, and those tagged 2 moved as one body. The undoped stacks' and crystalline oxides' values were calculated beforehand in the DFT code, with the same PAW files. A threshold shift is the vacuum step of a blank, which is the same stack with a layer of HfO₂, less this stack's. The blank's layer has as many cations as this one. What HSE06 adds to the blank is taken from a blank with eight. No cell was tested for whether bonds still join the silica to the hafnia.", "check_against_measurements": "At this dose the method failed its check. With La, Al and Y, mean shifts from the blank were 0.37 V off, where predicting no shift gives 0.29, though the three came out in the measured order. From the stack with no layer, which wasn't the check's zero, they were 0.20 V off. The measured values were interpolated or scaled from other doses, and the other elements and quantities are unchecked at this one. Measured with Al alone, in other stacks: +40 mV for each 10¹⁴/cm² (Suarez-Segovia et al., IEEE Electron Device Letters), and +0.12 V for 0.56 nm of its oxide (Zheng et al., IEEE Transactions on Electron Devices, 2022). Measured with Ta alone, in other stacks: about +0.1 V from a cap of unknown dose (Sato et al., VLSI Symposium 2008).", "limits": "There is no silicon channel, gate metal or fixed charge, and the layer was put at the interface by hand. The potentials have no explicit long-range electrostatics. PET-MAD's energies favour large dipoles more than r²SCAN's do, so it probably exaggerates differences between layers. The slab's free faces can set its gap. The melt's height is fixed by an assumed volume for each oxide, which the added thickness mostly repeats.", "note": "This is one small glass. Its step scatters from glass to glass by 0.6 to 1.2 V, depending on the layer, so only the mean of many is a prediction. A state's shares are as the DFT code divides it among the atoms, and another division would give other shares.", "zero_of_the_shifts": "The blank only adds HfO₂ to HfO₂, which should shift nothing, yet its vacuum step lies 0.41 ± 0.05 V from that of the stack with no layer, for an unknown cause. So the zero of these shifts is unsure by about that much, and those from the blank were mostly more negative than the measured ones.", "threshold_shift_of_all_cells_V": {"mean": 0.024, "standard_error": 0.073, "cells": 128, "mean_from_the_stack_with_no_layer": 0.434}, "r2SCAN": {"vacuum_step_hafnia_less_silica_eV": -2.458, "slab_gap_eV": 3.167, "highest_filled_state_shares": {"Si": 0.03, "O": 0.95, "Hf": 0.01, "Al": 0.01, "Ta": 0.0}, "lowest_empty_state_shares": {"Si": 0.0, "O": 0.37, "Hf": 0.08, "Al": 0.0, "Ta": 0.55}, "threshold_shift_V": 1.143, "largest_force_left_eV_per_angstrom": 0.097, "dopants": {"Al": {"effective_coordination_number": 4.05, "oxygen_bond_angstrom": 1.774, "share_of_its_oxygens_on_Si": 0.55, "share_of_its_oxygens_on_Hf": 0.2}, "Ta": {"effective_coordination_number": 4.66, "oxygen_bond_angstrom": 1.925, "share_of_its_oxygens_on_Si": 0.08, "share_of_its_oxygens_on_Hf": 0.64}}, "Si_O_Si_bridges": 41, "oxygens_on_one_Si": 14, "O_O_bonds": 0}, "structure_from_the_learned_potentials": {"cell_angstrom": [10.5, 10.5, 30.0], "elements": "Si Si Si Si O Si O O O O O O O O Si O Si O O O O Si Si O Si O Si Si O Si O Si O O Si O O Si Si O Si O O O Si O Si O O O O O O O O Si O O O Si O O O O O O Si O O O Si O O O O Hf Hf Hf O O Hf O Hf O Hf O O Hf O O Hf Hf O O Hf Hf O O Hf Hf O O O O Hf O O Hf O Hf O O Hf O O O O O O O Hf O O O O Hf Hf O O O O O Hf Hf O O O O O O O O Hf Hf Al Al O Ta O O O O O O O O O O Al Ta Ta O Al O O O O Ta O Al O Ta O Al Ta O O O O O", "tags": "101101010100101010011001100100000010100100011100110111110010110101011110122222222111122111122121111111221112212121212212111211212211122212122222111111111111111111111111111111111111", "positions_angstrom": [[6.644, 8.13, 13.077], [0.029, 0.477, 6.034], [5.421, 2.492, 11.777], [1.345, 1.101, 9.715], [0.359, 4.674, 5.394], [9.895, 3.476, 10.572], [9.82, 3.483, 7.416], [8.517, 0.394, 11.994], [0.684, 6.24, 7.604], [6.704, 8.912, 11.532], [0.181, 1.954, 5.382], [3.672, 9.9, 7.686], [0.195, 7.358, 9.785], [10.15, 7.222, 5.405], [4.562, 3.906, 9.335], [7.643, 7.976, 5.483], [10.359, 5.998, 8.976], [6.54, 6.491, 7.281], [8.519, 3.264, 5.114], [4.69, 10.19, 10.004], [1.252, 8.778, 11.74], [5.299, 6.483, 8.293], [2.772, 0.63, 7.084], [6.092, 1.022, 12.095], [8.312, 9.553, 11.172], [7.267, 3.893, 7.336], [9.726, 9.904, 8.554], [2.653, 4.864, 11.519], [4.418, 3.445, 7.785], [9.18, 8.419, 5.91], [9.658, 9.838, 5.234], [4.358, 3.107, 6.214], [4.987, 6.878, 5.202], [2.139, 1.494, 8.312], [2.959, 1.03, 12.47], [1.559, 10.446, 6.242], [7.476, 6.693, 13.049], [0.732, 6.16, 5.974], [6.57, 6.749, 5.693], [5.182, 7.957, 8.91], [3.713, 6.039, 5.865], [9.44, 8.628, 7.529], [3.912, 6.239, 7.469], [5.366, 2.783, 10.192], [4.043, 9.109, 9.043], [2.131, 6.36, 11.165], [8.556, 4.02, 8.291], [9.779, 0.637, 7.478], [3.961, 2.354, 12.436], [9.18, 8.369, 11.837], [2.232, 6.563, 5.472], [0.23, 2.149, 10.199], [5.435, 5.294, 9.371], [10.272, 9.803, 13.748], [8.495, 3.292, 9.718], [0.019, 8.564, 12.777], [7.074, 5.351, 5.043], [8.817, 5.601, 8.614], [9.47, 3.748, 12.111], [9.993, 3.36, 5.805], [0.253, 4.718, 9.91], [2.316, 0.945, 10.975], [3.708, 4.437, 5.517], [0.579, 10.165, 9.405], [3.584, 1.677, 6.126], [1.589, 3.935, 12.271], [7.146, 3.866, 5.711], [3.174, 4.176, 10.12], [2.707, 8.38, 9.587], [8.476, 9.786, 9.591], [1.595, 7.74, 10.55], [5.812, 2.971, 5.481], [9.333, 4.427, 19.596], [0.796, 6.705, 24.904], [7.8, 6.705, 24.897], [4.299, 0.086, 23.427], [6.048, 2.751, 24.527], [7.799, 0.088, 23.428], [6.048, 4.221, 23.135], [9.551, 6.75, 22.942], [9.548, 2.75, 24.534], [1.904, 4.184, 18.67], [2.224, 10.26, 17.738], [4.14, 5.567, 21.165], [0.531, 0.628, 14.962], [6.05, 6.749, 22.942], [9.549, 4.222, 23.143], [3.899, 7.69, 16.731], [9.821, 1.761, 19.53], [0.872, 0.18, 21.325], [6.004, 6.199, 20.661], [7.799, 5.336, 23.424], [7.795, 3.898, 24.955], [0.527, 4.794, 14.65], [0.799, 5.338, 23.43], [9.796, 10.206, 20.272], [6.206, 4.115, 19.806], [2.086, 7.991, 17.917], [2.691, 1.076, 20.782], [0.751, 2.647, 18.218], [3.994, 2.866, 20.9], [8.237, 5.851, 16.82], [2.545, 1.502, 22.945], [2.548, 9.474, 23.143], [9.845, 6.48, 20.582], [2.849, 9.684, 19.713], [7.76, 2.747, 21.357], [0.797, 0.088, 23.43], [6.05, 1.498, 22.944], [7.806, 4.473, 18.314], [2.545, 6.752, 22.946], [1.312, 2.729, 20.876], [4.299, 5.337, 23.426], [6.405, 3.629, 12.427], [4.3, 6.703, 24.9], [2.381, 1.479, 18.876], [9.548, 9.473, 23.138], [4.299, 3.896, 24.953], [4.576, 0.223, 21.305], [6.049, 9.47, 23.138], [9.75, 3.11, 21.108], [7.878, 5.841, 21.318], [8.432, 4.375, 14.791], [0.798, 1.456, 24.905], [6.927, 6.344, 18.853], [2.362, 4.488, 20.541], [2.548, 2.75, 24.53], [3.048, 6.676, 15.028], [7.797, 9.147, 24.955], [0.795, 9.148, 24.956], [0.476, 4.902, 21.416], [7.078, 9.399, 13.954], [3.087, 7.707, 19.815], [2.547, 8.001, 24.531], [4.299, 9.145, 24.954], [0.799, 3.898, 24.957], [9.596, 7.16, 18.638], [7.799, 1.456, 24.904], [4.242, 6.822, 18.484], [4.298, 1.454, 24.899], [2.549, 4.223, 23.141], [9.548, 1.501, 22.948], [6.049, 7.999, 24.527], [9.548, 8.0, 24.528], [0.253, 3.634, 13.335], [1.284, 6.382, 14.732], [9.29, 0.827, 16.319], [7.443, 7.62, 17.443], [0.371, 6.545, 16.287], [3.865, 5.185, 12.539], [0.359, 7.246, 13.607], [1.055, 9.411, 16.128], [7.297, 1.757, 14.499], [0.197, 9.755, 18.556], [6.978, 9.098, 18.751], [9.815, 3.682, 17.008], [5.241, 8.15, 20.58], [1.582, 6.543, 20.199], [4.312, 6.248, 13.776], [8.501, 2.351, 15.774], [7.113, 4.91, 13.582], [10.067, 2.371, 14.433], [5.18, 10.04, 11.604], [7.287, 2.99, 17.149], [5.113, 7.711, 13.276], [7.757, 10.237, 21.176], [6.092, 1.195, 19.558], [6.15, 9.857, 20.291], [3.855, 10.207, 12.686], [9.746, 5.122, 15.933], [9.836, 8.375, 20.843], [0.057, 8.177, 17.309], [8.832, 8.536, 16.538], [7.383, 0.522, 13.302], [5.938, 2.524, 20.859], [5.654, 5.316, 14.573], [1.386, 1.45, 16.714], [3.878, 9.617, 16.868], [1.918, 1.222, 13.676], [5.932, 7.646, 16.416]]}, "structure_after_r2SCAN": {"cell_angstrom": [10.5, 10.5, 30.0], "elements": "Si Si Si Si O Si O O O O O O O O Si O Si O O O O Si Si O Si O Si Si O Si O Si O O Si O O Si Si O Si O O O Si O Si O O O O O O O O Si O O O Si O O O O O O Si O O O Si O O O O Hf Hf Hf O O Hf O Hf O Hf O O Hf O O Hf Hf O O Hf Hf O O Hf Hf O O O O Hf O O Hf O Hf O O Hf O O O O O O O Hf O O O O Hf Hf O O O O O Hf Hf O O O O O O O O Hf Hf Al Al O Ta O O O O O O O O O O Al Ta Ta O Al O O O O Ta O Al O Ta O Al Ta O O O O O", "tags": "101101010100101010011001100100000010100100011100110111110010110101011110122222222111122111122121111111221112212121212212111211212211122212122222111111111111111111111111111111111111", "positions_angstrom": [[6.875, 8.073, 13.114], [0.029, 0.477, 6.034], [5.637, 2.457, 11.704], [1.379, 1.095, 9.73], [0.359, 4.674, 5.394], [9.946, 3.493, 10.581], [9.82, 3.483, 7.416], [8.748, 0.344, 12.043], [0.684, 6.24, 7.604], [6.896, 8.864, 11.57], [0.181, 1.954, 5.382], [3.672, 9.9, 7.686], [0.265, 7.348, 9.797], [10.15, 7.222, 5.405], [4.669, 3.872, 9.319], [7.643, 7.976, 5.483], [10.368, 6.005, 8.973], [6.54, 6.491, 7.281], [8.519, 3.264, 5.114], [4.855, 10.207, 9.939], [1.422, 8.734, 11.738], [5.299, 6.483, 8.293], [2.772, 0.63, 7.084], [6.329, 0.994, 12.058], [8.514, 9.498, 11.234], [7.267, 3.893, 7.336], [9.726, 9.904, 8.554], [2.775, 4.825, 11.497], [4.418, 3.445, 7.785], [9.18, 8.419, 5.91], [9.658, 9.838, 5.234], [4.358, 3.107, 6.214], [4.987, 6.878, 5.202], [2.139, 1.494, 8.312], [3.167, 0.959, 12.387], [1.559, 10.446, 6.242], [7.724, 6.636, 13.022], [0.732, 6.16, 5.974], [6.57, 6.749, 5.693], [5.221, 7.953, 8.918], [3.713, 6.039, 5.865], [9.44, 8.628, 7.529], [3.912, 6.239, 7.469], [5.548, 2.759, 10.121], [4.112, 9.132, 9.031], [2.259, 6.307, 11.083], [8.556, 4.02, 8.291], [9.779, 0.637, 7.478], [4.168, 2.284, 12.339], [9.387, 8.332, 11.926], [2.232, 6.563, 5.472], [0.292, 2.159, 10.27], [5.481, 5.294, 9.368], [10.533, 9.755, 13.823], [8.544, 3.3, 9.737], [0.254, 8.521, 12.837], [7.074, 5.351, 5.043], [8.817, 5.601, 8.614], [9.543, 3.821, 12.153], [9.993, 3.36, 5.805], [0.277, 4.732, 9.91], [2.406, 0.897, 10.948], [3.708, 4.437, 5.517], [0.578, 10.18, 9.419], [3.584, 1.677, 6.126], [1.69, 3.871, 12.188], [7.146, 3.866, 5.711], [3.3, 4.09, 10.14], [2.779, 8.407, 9.581], [8.537, 9.731, 9.647], [1.697, 7.702, 10.524], [5.812, 2.971, 5.481], [9.893, 4.398, 19.619], [1.399, 6.689, 24.934], [8.402, 6.688, 24.927], [4.902, 0.07, 23.457], [6.651, 2.734, 24.557], [8.401, 0.072, 23.458], [6.651, 4.205, 23.164], [10.154, 6.733, 22.972], [10.15, 2.734, 24.564], [2.405, 4.144, 18.72], [2.709, 10.259, 17.709], [4.736, 5.542, 21.189], [0.857, 0.591, 14.978], [6.652, 6.732, 22.972], [10.152, 4.205, 23.173], [4.382, 7.673, 16.654], [10.41, 1.748, 19.576], [1.475, 0.109, 21.349], [6.603, 6.173, 20.714], [8.402, 5.32, 23.454], [8.397, 3.882, 24.984], [0.852, 4.761, 14.613], [1.402, 5.322, 23.46], [10.374, 10.185, 20.308], [6.793, 4.104, 19.849], [2.598, 7.97, 17.887], [3.256, 1.056, 20.776], [1.229, 2.646, 18.19], [4.574, 2.836, 20.898], [8.695, 5.85, 16.82], [3.148, 1.485, 22.975], [3.15, 9.458, 23.173], [10.447, 6.456, 20.584], [3.455, 9.682, 19.664], [8.35, 2.724, 21.411], [1.399, 0.072, 23.46], [6.653, 1.482, 22.974], [8.353, 4.472, 18.33], [3.148, 6.736, 22.976], [1.902, 2.705, 20.98], [4.901, 5.32, 23.456], [6.614, 3.599, 12.342], [4.903, 6.687, 24.93], [2.83, 1.463, 18.888], [10.15, 9.456, 23.168], [4.902, 3.879, 24.983], [5.153, 0.209, 21.33], [6.652, 9.454, 23.168], [10.337, 3.111, 21.141], [8.479, 5.808, 21.356], [8.761, 4.341, 14.797], [1.401, 1.439, 24.935], [7.473, 6.349, 18.896], [2.946, 4.45, 20.564], [3.151, 2.734, 24.56], [3.42, 6.58, 15.066], [8.4, 9.13, 24.985], [1.398, 9.132, 24.985], [1.072, 4.891, 21.446], [7.322, 9.353, 13.973], [3.671, 7.7, 19.772], [3.15, 7.984, 24.561], [4.902, 9.129, 24.984], [1.401, 3.882, 24.987], [10.162, 7.087, 18.662], [8.401, 1.439, 24.934], [4.774, 6.831, 18.414], [4.9, 1.437, 24.929], [3.151, 4.206, 23.171], [10.151, 1.485, 22.978], [6.652, 7.982, 24.557], [10.15, 7.983, 24.558], [0.42, 3.631, 13.316], [1.668, 6.324, 14.715], [9.648, 0.838, 16.354], [7.912, 7.613, 17.445], [0.815, 6.481, 16.296], [3.938, 5.152, 12.574], [0.67, 7.218, 13.664], [1.494, 9.408, 16.134], [7.582, 1.731, 14.526], [0.74, 9.697, 18.6], [7.484, 9.086, 18.753], [10.224, 3.679, 17.012], [5.809, 8.122, 20.604], [2.172, 6.544, 20.224], [4.627, 6.098, 13.786], [8.825, 2.334, 15.772], [7.497, 4.812, 13.475], [10.362, 2.326, 14.406], [5.419, 10.024, 11.511], [7.718, 3.006, 17.206], [5.371, 7.617, 13.387], [8.321, 10.206, 21.209], [6.699, 1.189, 19.593], [6.716, 9.838, 20.315], [4.08, 10.138, 12.577], [10.125, 5.104, 15.908], [10.293, 8.35, 20.838], [0.585, 8.116, 17.326], [9.339, 8.508, 16.597], [7.587, 0.49, 13.323], [6.529, 2.514, 20.887], [6.012, 5.164, 14.469], [1.815, 1.434, 16.698], [4.335, 9.594, 16.794], [2.205, 1.136, 13.66], [6.427, 7.63, 16.388]]}, "run_times": ["melt and quench of 2 cells with the learned potential PET-MAD, 64 runs (180 atoms): 3,320 to 6,117 s each on 4 vCPUs (AMD EPYC, Intel Xeon).", "r²SCAN relaxation, 128 runs (180 atoms): 128 to 906 s each on 16 vCPUs (AMD EPYC, Intel Xeon).", "HSE06 single point, 4 runs (180 atoms): 454 to 671 s each on 16 vCPUs (AMD EPYC)."]}